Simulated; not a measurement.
{"formula": "V2Pd9Au", "space_group": "P4/mmm", "property": "Bader charges", "method": {"name": "r²SCAN, with Bader's analysis of the density", "program": "our DFT code", "known_error": "In our tests on over 100 crystals, our DFT code's and VASP's mean charges of an element differed by 0.01 e in the median, and by about 0.3 e at most, in perchlorates, where our DFT code's match a calculation with all the electrons."}, "notes": ["Sites are numbered by element in the order of the structure's list, and are given only where an element's atoms differ by 0.05 e or more.", "A Bader charge is not an oxidation state: in a salt it's usually smaller, and in an alloy it also counts how the atoms share the space.", "Our own script averages the atoms' charges, and gives any maximum of the density on a bond between two like atoms of a non-metal or metalloid to those atoms.", "Electrons between the atoms, as in an electride, count as an atom's unless the density has a maximum there.", "The values leave out spin–orbit coupling.", "The remaining notes are on the crystal's structure and ground state.", "r²SCAN can give a metal moments that are too large, or that the real one lacks, and can choose the wrong order."], "values": {"mean_charges_e": {"V": 1.3, "Pd": -0.27, "Au": -0.22}, "charges_of_unlike_sites_e": {"Pd1": 0.01, "Pd2": -0.39, "Pd3": -0.37, "Pd4": -0.22}, "mean_basin_volumes_Å3": {"V": 10.0, "Pd": 15.6, "Au": 17.6}}, "structure": {"cell": {"a": 3.886, "c": 11.806}, "sites": [["V", "2g", 0, 0, 0.33], ["Pd", "1c", 0.5, 0.5, 0], ["Pd", "2e", 0, 0.5, 0.5], ["Pd", "2h", 0.5, 0.5, 0.3392], ["Pd", "4i", 0, 0.5, 0.1776], ["Au", "1a", 0, 0, 0]], "relaxed_in": "r²SCAN", "starting_structure": "a calculated one from the Alexandria database"}, "ground_state": {"method": "r²SCAN", "program": "our DFT code", "energy_above_hull_meV_per_atom": 0, "magnetic_order": "antiferromagnetic"}, "run_times": {"this_property": ["Our DFT code, r²SCAN single point with Bader charges (24 atoms, 294 k-points, spin-polarised): 1.7 min on 16 vCPUs (AMD EPYC)."]}}